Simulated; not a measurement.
{"material": "amorphous SiO₂/largely crystalline HfO₂ with an oxide layer of 75% Be and 25% Y", "family": "dipole layers between amorphous silica and largely crystalline hafnia", "design": {"dopant": "Be", "codopant": "Y", "share": 25}, "added_cations_1e14_per_cm2": {"Be": 5.44, "Y": 1.81}, "method": "Learned potentials made this structure. NEP89 quenched the two films, and PET-MAD relaxed them, and then, with every mass set to 25 u, melted the middle of the stack at 5000 K, held it at 3200 K for 4.5 ps, cooled it to 1400 K in 9 ps and then to 100 K, and relaxed it. r²SCAN at 500 eV (PAW, Γ point, dipole correction) then relaxed it for up to 12 steps, towards 0.12 eV/Å. Atoms tagged 0 stayed where the potentials put them, and those tagged 2 moved as one body. The undoped stacks' and crystalline oxides' values were calculated beforehand in the DFT code, with the same PAW files. A threshold shift is the vacuum step of a blank, which is the same stack with a layer of HfO₂, less this stack's.", "check_against_measurements": "This method missed its check: for six elements, differences between mean shifts were 0.32 V off, where 0.25 was allowed and predicting no change gives 0.44. That supports a large change's direction, and not its size. The other quantities are unchecked. No measured shift was compared for Be. Measured with Y alone, in other stacks: −0.14 V for 0.1 nm of its oxide, and −0.22 V for 0.7 nm (Zheng et al., IEEE Transactions on Electron Devices, 2022).", "limits": "There is no silicon channel, gate metal or fixed charge, and the layer was put at the interface by hand. The potentials have no explicit long-range electrostatics. PET-MAD's energies favour large dipoles more than r²SCAN's do, so it probably exaggerates differences between layers. The slab's free faces can set its gap. The melt's height is fixed by an assumed volume for each oxide, which the added thickness mostly repeats.", "note": "This is one small glass. Its step scatters from glass to glass by 0.6 to 1.2 V, depending on the layer, so only the mean of many is a prediction. A state's shares are as the DFT code divides it among the atoms, and another division would give other shares.", "zero_of_the_shifts": "The blank only adds HfO₂ to HfO₂, which should shift nothing, yet its vacuum step lies 0.26 ± 0.05 V from that of the stack with no layer, for an unknown cause. So the zero of these shifts is unsure by about that much, and those from the blank were mostly more negative than the measured ones. This layer's mean shift is negative from the blank and positive from the stack with no layer, so the calculation doesn't show which way it moves a threshold.", "threshold_shift_of_all_cells_V": {"mean": -0.084, "standard_error": 0.073, "cells": 128, "mean_from_the_stack_with_no_layer": 0.18}, "r2SCAN": {"vacuum_step_hafnia_less_silica_eV": 0.527, "slab_gap_eV": 2.847, "highest_filled_state_shares": {"O": 0.94, "Si": 0.0, "Hf": 0.06, "Be": 0.0, "Y": 0.0}, "lowest_empty_state_shares": {"O": 0.56, "Si": 0.42, "Hf": 0.0, "Be": 0.0, "Y": 0.01}, "threshold_shift_V": -2.526, "largest_force_left_eV_per_angstrom": 0.106, "dopants": {"Be": {"effective_coordination_number": 3.11, "oxygen_bond_angstrom": 1.556, "share_of_its_oxygens_on_Si": 0.46, "share_of_its_oxygens_on_Hf": 0.38}, "Y": {"effective_coordination_number": 3.98, "oxygen_bond_angstrom": 2.172, "share_of_its_oxygens_on_Si": 0.6, "share_of_its_oxygens_on_Hf": 0.4}}, "Si_O_Si_bridges": 41, "oxygens_on_one_Si": 14, "O_O_bonds": 0}, "HSE06_on_that_structure": {"vacuum_step_hafnia_less_silica_eV": 0.5, "slab_gap_eV": 3.827}, "structure_from_the_learned_potentials": {"cell_angstrom": [10.5, 10.5, 28.0], "elements": "O O O O Si O O Si O O O Si O O Si O O Si O O O O O O O O O O Si O Si O Si O O Si O Si O O O O Si O Si O O Si O O Si Si Si O O Si O O O O O Si Si O Si Si O Si Si Si O O O O O O O O O O O Hf Hf O Hf Hf O O O O O O O O O O O O O Hf O Hf O Hf O O O Hf O O O O Hf O O O O O Hf O Hf O Hf Hf Hf Hf Hf Hf Hf Hf O O O Hf Hf O O Hf O O O Hf O Hf O O Be Be Y O Y O O O O O Be Be Be O Be", "tags": "10111101010011110011001101001001100010001001010101010111000000010100100111211111222121211122212122222212121112221111221211211111212212222222111211111111111111111", "positions_angstrom": [[1.399, 1.815, 9.984], [8.316, 8.392, 5.423], [3.772, 2.487, 11.08], [3.712, 3.802, 15.411], [2.192, 2.221, 11.329], [10.035, 5.315, 12.069], [6.318, 6.711, 5.244], [5.415, 2.529, 11.285], [1.421, 1.264, 5.498], [5.794, 4.123, 11.014], [6.534, 1.057, 5.923], [5.37, 5.598, 5.936], [4.998, 9.48, 10.432], [3.93, 5.17, 9.697], [0.885, 9.143, 15.608], [9.706, 2.033, 17.045], [9.181, 1.003, 5.564], [1.27, 0.757, 8.795], [1.22, 10.412, 14.7], [9.246, 2.733, 12.468], [0.269, 9.429, 5.699], [5.67, 9.144, 5.731], [8.649, 7.471, 12.27], [3.559, 7.607, 8.947], [2.613, 5.385, 7.539], [6.202, 5.337, 15.25], [7.86, 4.992, 8.1], [8.038, 2.604, 7.281], [4.685, 5.335, 11.139], [3.978, 0.631, 5.699], [2.709, 4.539, 6.155], [8.978, 6.3, 9.887], [4.058, 8.12, 10.393], [3.137, 3.019, 6.452], [5.168, 0.045, 7.996], [8.206, 8.943, 8.323], [1.216, 9.791, 9.526], [0.126, 0.5, 6.082], [1.202, 4.577, 5.562], [2.591, 0.856, 7.868], [1.255, 3.501, 11.786], [9.595, 8.329, 7.744], [6.825, 8.054, 6.005], [5.112, 6.999, 11.041], [2.78, 1.459, 6.367], [6.002, 1.405, 10.165], [8.992, 4.563, 5.761], [9.685, 6.695, 11.304], [10.44, 6.802, 5.77], [5.992, 2.202, 12.743], [10.389, 5.257, 6.243], [1.241, 8.981, 10.958], [3.793, 6.082, 8.38], [0.663, 9.853, 12.125], [9.628, 3.775, 10.009], [9.489, 3.369, 16.139], [3.939, 5.173, 5.267], [8.042, 10.459, 7.758], [7.034, 8.044, 7.634], [0.086, 0.824, 7.694], [4.993, 6.322, 7.336], [9.786, 8.22, 6.129], [7.77, 4.099, 6.751], [7.354, 9.418, 9.72], [9.235, 4.966, 8.97], [5.918, 10.444, 9.46], [6.305, 4.276, 6.092], [5.329, 0.082, 6.373], [10.104, 3.759, 11.595], [7.97, 1.132, 6.646], [10.423, 5.112, 7.878], [2.793, 8.5, 11.293], [1.532, 5.97, 16.814], [9.939, 3.593, 19.197], [5.729, 7.114, 22.702], [9.935, 7.146, 19.054], [4.52, 3.536, 19.137], [7.396, 8.938, 16.955], [1.874, 0.037, 18.859], [4.687, 1.729, 17.176], [8.491, 1.862, 20.939], [1.771, 8.859, 22.328], [4.358, 0.11, 21.229], [4.618, 0.104, 19.146], [9.605, 3.612, 21.229], [5.966, 5.368, 18.677], [5.77, 5.357, 20.746], [1.806, 5.396, 14.004], [4.573, 7.088, 19.085], [7.054, 6.944, 18.593], [8.171, 7.108, 22.754], [2.919, 0.11, 22.752], [3.242, 5.361, 20.94], [2.14, 1.754, 17.037], [0.478, 7.112, 22.7], [2.122, 8.91, 16.708], [5.729, 3.61, 22.704], [0.521, 8.858, 20.743], [2.919, 3.61, 22.756], [1.771, 5.36, 22.328], [8.17, 0.109, 22.752], [7.023, 8.859, 22.329], [1.799, 3.773, 18.51], [1.771, 1.858, 22.328], [6.955, 3.657, 18.277], [0.519, 5.361, 20.742], [9.838, 0.133, 19.017], [0.625, 8.852, 18.666], [1.971, 7.323, 18.87], [3.242, 1.861, 20.94], [8.493, 8.859, 20.939], [8.491, 5.361, 20.938], [0.293, 5.852, 15.213], [7.7, 0.048, 12.55], [6.635, 7.514, 13.774], [10.233, 9.402, 16.763], [8.17, 3.612, 22.756], [5.769, 1.852, 20.746], [3.292, 7.157, 17.434], [0.519, 1.851, 20.744], [3.416, 3.37, 17.39], [8.029, 0.751, 15.244], [7.022, 1.858, 22.33], [6.158, 8.751, 18.49], [3.394, 0.088, 17.57], [0.409, 5.356, 18.58], [0.615, 1.909, 18.604], [7.806, 1.699, 13.533], [4.356, 3.611, 21.232], [6.015, 1.971, 18.699], [2.919, 7.11, 22.754], [5.77, 8.858, 20.746], [4.127, 6.531, 14.86], [9.608, 0.111, 21.227], [7.022, 5.36, 22.33], [3.242, 8.86, 20.939], [0.479, 3.612, 22.698], [4.357, 7.112, 21.229], [5.729, 0.111, 22.702], [0.478, 0.11, 22.7], [8.123, 3.422, 15.251], [8.5, 0.018, 17.015], [9.706, 4.831, 16.9], [9.608, 7.111, 21.227], [4.546, 8.839, 17.205], [2.162, 1.384, 12.719], [7.648, 4.915, 15.107], [8.085, 6.96, 13.705], [2.095, 3.224, 14.161], [4.41, 5.35, 17.23], [6.881, 8.772, 12.031], [7.155, 0.368, 18.512], [0.437, 7.583, 10.84], [0.496, 7.798, 14.834], [0.233, 3.563, 15.075], [8.747, 5.938, 14.6], [1.314, 0.141, 13.211], [4.668, 5.097, 15.613], [5.689, 6.653, 14.604], [3.855, 5.234, 12.48], [3.238, 5.908, 13.746]]}, "structure_after_r2SCAN": {"cell_angstrom": [10.5, 10.5, 28.0], "elements": "O O O O Si O O Si O O O Si O O Si O O Si O O O O O O O O O O Si O Si O Si O O Si O Si O O O O Si O Si O O Si O O Si Si Si O O Si O O O O O Si Si O Si Si O Si Si Si O O O O O O O O O O O Hf Hf O Hf Hf O O O O O O O O O O O O O Hf O Hf O Hf O O O Hf O O O O Hf O O O O O Hf O Hf O Hf Hf Hf Hf Hf Hf Hf Hf O O O Hf Hf O O Hf O O O Hf O Hf O O Be Be Y O Y O O O O O Be Be Be O Be", "tags": "10111101010011110011001101001001100010001001010101010111000000010100100111211111222121211122212122222212121112221111221211211111212212222222111211111111111111111", "positions_angstrom": [[1.383, 1.832, 9.962], [8.316, 8.392, 5.423], [3.771, 2.509, 10.991], [3.697, 3.94, 15.294], [2.194, 2.277, 11.287], [10.028, 5.365, 12.038], [6.318, 6.711, 5.244], [5.404, 2.541, 11.248], [1.421, 1.264, 5.498], [5.827, 4.121, 10.975], [6.534, 1.057, 5.923], [5.37, 5.598, 5.936], [5.006, 9.479, 10.414], [3.964, 5.144, 9.661], [0.835, 9.237, 15.489], [9.663, 2.168, 16.939], [9.181, 1.003, 5.564], [1.27, 0.757, 8.795], [1.139, 10.539, 14.612], [9.245, 2.79, 12.454], [0.269, 9.429, 5.699], [5.67, 9.144, 5.731], [8.646, 7.551, 12.192], [3.556, 7.602, 8.944], [2.613, 5.385, 7.539], [6.171, 5.44, 15.111], [7.86, 4.992, 8.1], [8.038, 2.604, 7.281], [4.71, 5.326, 11.104], [3.978, 0.631, 5.699], [2.709, 4.539, 6.155], [8.984, 6.324, 9.849], [4.078, 8.11, 10.388], [3.137, 3.019, 6.452], [5.168, 0.045, 7.996], [8.206, 8.943, 8.323], [1.253, 9.783, 9.49], [0.126, 0.5, 6.082], [1.202, 4.577, 5.562], [2.591, 0.856, 7.868], [1.252, 3.545, 11.743], [9.595, 8.329, 7.744], [6.825, 8.054, 6.005], [5.126, 6.985, 11.005], [2.78, 1.459, 6.367], [6.006, 1.408, 10.14], [8.992, 4.563, 5.761], [9.683, 6.738, 11.265], [10.44, 6.802, 5.77], [5.926, 2.204, 12.718], [10.389, 5.257, 6.243], [1.268, 8.982, 10.927], [3.793, 6.082, 8.38], [0.675, 9.882, 12.058], [9.62, 3.784, 10.003], [9.427, 3.497, 16.038], [3.939, 5.173, 5.267], [8.042, 10.459, 7.758], [7.034, 8.044, 7.634], [0.086, 0.824, 7.694], [4.993, 6.322, 7.336], [9.786, 8.22, 6.129], [7.77, 4.099, 6.751], [7.36, 9.422, 9.709], [9.235, 4.966, 8.97], [5.926, 10.447, 9.451], [6.305, 4.276, 6.092], [5.329, 0.082, 6.373], [10.109, 3.804, 11.587], [7.97, 1.132, 6.646], [10.423, 5.112, 7.878], [2.813, 8.502, 11.282], [1.512, 6.084, 16.69], [9.905, 3.748, 19.058], [5.693, 7.278, 22.57], [9.912, 7.297, 18.915], [4.498, 3.701, 19.006], [7.363, 9.065, 16.856], [1.83, 0.21, 18.674], [4.652, 1.892, 17.045], [8.455, 2.026, 20.807], [1.735, 9.023, 22.196], [4.322, 0.275, 21.096], [4.565, 0.266, 19.002], [9.569, 3.777, 21.096], [5.949, 5.527, 18.556], [5.734, 5.521, 20.614], [1.786, 5.394, 13.912], [4.548, 7.253, 18.941], [7.026, 7.101, 18.499], [8.135, 7.273, 22.622], [2.883, 0.274, 22.62], [3.206, 5.525, 20.808], [2.103, 1.946, 16.836], [0.442, 7.276, 22.568], [2.098, 9.028, 16.548], [5.693, 3.774, 22.571], [0.485, 9.023, 20.611], [2.883, 3.774, 22.624], [1.735, 5.524, 22.196], [8.134, 0.274, 22.62], [6.987, 9.023, 22.197], [1.769, 3.912, 18.393], [1.735, 2.022, 22.196], [6.927, 3.809, 18.142], [0.483, 5.525, 20.61], [9.794, 0.275, 18.872], [0.594, 8.985, 18.55], [1.954, 7.487, 18.732], [3.206, 2.026, 20.807], [8.457, 9.024, 20.807], [8.455, 5.525, 20.806], [0.29, 5.944, 15.092], [7.768, 0.176, 12.491], [6.637, 7.645, 13.719], [10.187, 9.475, 16.642], [8.134, 3.776, 22.623], [5.733, 2.016, 20.614], [3.27, 7.31, 17.301], [0.483, 2.015, 20.612], [3.399, 3.54, 17.284], [7.987, 0.858, 15.192], [6.986, 2.022, 22.198], [6.103, 8.901, 18.379], [3.364, 0.249, 17.419], [0.37, 5.494, 18.462], [0.587, 2.068, 18.466], [7.775, 1.81, 13.522], [4.32, 3.776, 21.1], [5.983, 2.13, 18.574], [2.883, 7.274, 22.621], [5.734, 9.022, 20.613], [4.101, 6.628, 14.712], [9.572, 0.275, 21.095], [6.986, 5.524, 22.198], [3.206, 9.024, 20.806], [0.443, 3.776, 22.566], [4.321, 7.276, 21.097], [5.693, 0.275, 22.569], [0.442, 0.275, 22.568], [8.062, 3.53, 15.144], [8.48, 0.125, 16.964], [9.67, 4.964, 16.77], [9.572, 7.275, 21.094], [4.511, 9.0, 17.058], [2.17, 1.424, 12.661], [7.617, 5.026, 14.992], [8.074, 7.063, 13.628], [2.048, 3.194, 14.198], [4.394, 5.502, 17.096], [6.908, 8.919, 12.031], [7.105, 0.514, 18.407], [0.454, 7.594, 10.79], [0.483, 7.895, 14.682], [0.151, 3.662, 14.956], [8.723, 6.024, 14.488], [1.285, 0.212, 13.132], [4.645, 5.225, 15.5], [5.66, 6.765, 14.492], [3.853, 5.204, 12.416], [3.217, 5.892, 13.664]]}, "run_times": ["melt and quench of 2 cells with the learned potential PET-MAD, 64 runs (161 atoms): 2,073 to 7,025 s each on 4 vCPUs (AMD EPYC, Intel Xeon).", "r²SCAN relaxation, 128 runs (161 atoms): 112 to 794 s each on 16 vCPUs (AMD EPYC, Intel Xeon).", "HSE06 single point, 4 runs (161 atoms): 350 to 705 s each on 16 vCPUs (AMD EPYC, Intel Xeon)."]}